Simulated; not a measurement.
{"formula": "Fe2Mo3O12", "space_group": "P-1", "property": "effective masses", "method": {"name": "r²SCAN+U without spin–orbit coupling or phonons, as the bare bands' conductivity masses, averaged over each edge's carriers at 300 K", "program": "The DFT code and BoltzTraP2 26.3.1"}, "notes": ["A carrier's mass is the harmonic mean over directions.", "The distance to the next band is the least at one k-point, among the states within 0.1 eV of the edge.", "The moments are held in their order, which a real crystal may have lost at 300 K. Another order, even of nearly the same energy, can halve or double a heavy mass.", "Values are capped at 50 mₑ. A heavier mass is only rough, and the interpolation's noise can make it far too light.", "These masses can depend strongly on the U, and with the same U two codes differed by a quarter in one of our tests. Real carriers in such a crystal may hop as small polarons, which are left out.", "The remaining notes are on the crystal's structure and ground state.", "In our tests on oxides, the gap in r²SCAN with a U missed measured ones by 0.5 eV on average, and was about as often too wide as too narrow.", "r²SCAN+U can choose the wrong magnetic order, or give one to a crystal that really has none."], "caution": "Some of these results are doubtful; see the notes after them.", "structure": {"cell": {"a": 6.719, "b": 8.55, "c": 10.334, "alpha": 106.74, "beta": 101.34, "gamma": 110.22}, "sites": [["Fe", "2i", 0.0444, 0.1982, 0.007], ["Fe", "2i", 0.3577, 0.9402, 0.5971], ["Mo", "2i", 0.1685, 0.1189, 0.3324], ["Mo", "2i", 0.1846, 0.6616, 0.2543], ["Mo", "2i", 0.3992, 0.7505, 0.8677], ["O", "2i", 0.0318, 0.7641, 0.1713], ["O", "2i", 0.0754, 0.0642, 0.1379], ["O", "2i", 0.0847, 0.9445, 0.6282], ["O", "2i", 0.1423, 0.4436, 0.143], ["O", "2i", 0.2894, 0.3451, 0.4049], ["O", "2i", 0.2016, 0.7, 0.4348], ["O", "2i", 0.2684, 0.8562, 0.9745], ["O", "2i", 0.2036, 0.5302, 0.7765], ["O", "2i", 0.3595, 0.2472, 0.0238], ["O", "2i", 0.3422, 0.0397, 0.4371], ["O", "2i", 0.4626, 0.8466, 0.7365], ["O", "2i", 0.461, 0.7977, 0.2705]], "relaxed_in": "r²SCAN+U (U = 2.5 eV on Fe and 2.7 eV on Mo)", "starting_structure": "a calculated one from the Materials Project"}, "values": {"electron_mass_mₑ": 37, "electron_masses_by_direction_mₑ": {"at 4° from c": 15, "at 13° from a": "over 50", "at 11° from the normal to the ac plane": "over 50"}, "electron_density_of_states_mass_mₑ": 13, "effective_density_of_conduction_states_at_300_K_per_cm3": 1.1e+21, "distance_to_the_next_conduction_band_of_its_spin_eV": 0.04, "hole_mass_mₑ": 32, "hole_masses_by_direction_mₑ": {"at 11° from the normal to the ac plane": 20, "at 11° from [101]": 29, "at 24° from a": "over 50"}, "hole_density_of_states_mass_mₑ": 9.5, "effective_density_of_valence_states_at_300_K_per_cm3": 7.4e+20, "distance_to_the_next_valence_band_of_its_spin_eV": 0.05}, "ground_state": {"method": "r²SCAN+U", "program": "dft", "energy_above_hull_meV_per_atom": 25, "magnetic_order": "antiferromagnetic"}, "notes_on_the_results": {"notes": ["Electrons: 15.0 mₑ at 4° from c, 110 at 13° from a and 220 at 11° from the normal to the ac plane, with a harmonic mean of 37.4. Their density-of-states mass, with all bands and valleys, is 12.5 mₑ. At the edge's own wavevector, the next band of its spin lies 0.07 eV higher. Among the states within 0.1 eV of the edge, that vertical distance falls to about 0.04 eV.", "Holes: 20.3 mₑ at 11° from the normal to the ac plane, 28.8 at 11° from [101] and 89 at 24° from a, with a harmonic mean of 31.5. Their density-of-states mass, with all bands and valleys, is 9.51 mₑ. At the edge's own wavevector, the next band of its spin lies 0.12 eV lower. Among the states within 0.1 eV of the edge, that vertical distance falls to about 0.05 eV.", "The magnetic cell is twice as large as the crystal's primitive cell. That folds the bands, so the next band can be the same one, brought from another wavevector.", "The remaining notes are on the crystal's structure and ground state.", "The crystal's relaxation moved far from the starting structure.", "The crystal lies 25 meV per atom above another structure of this formula, one from the Materials Project in space group Pbcn."], "on_the_method": {"known_error": "We have no test on magnets or on bands as narrow as its electrons' and holes', whose masses depend strongly on the functional and the U, and whose real carriers often hop as small polarons."}}, "run_times": {"this_property": ["r²SCAN+U single point with band energies, 11 runs (68 atoms, 48 k-points, spin-polarised): from 69 s (bands at 1 k-point) to 9.9 min (bands at 108 k-points) on 16 vCPUs, summing to 66 min.", "BoltzTraP2, band interpolation and Boltzmann transport (68 atoms, 52 bands, 208 irreducible k-points): 9 s on 4 vCPUs (Intel Xeon).", "Together these used 18 vCPU-hours."]}}